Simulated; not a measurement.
{"formula": "Li2TeBr6", "space_group": "P-31m", "property": "band gap", "method": {"name": "HSE06, without phonons or spin–orbit coupling, but for the values that name the coupling", "program": "dft", "known_error": "In our tests on 150 semiconductors to which it gave 1 to 4 eV, HSE06 missed the measured gap by 0.3 eV on average, and was up to about 1 eV too narrow in ionic ones."}, "notes": ["The change that spin–orbit coupling makes to the gap is from HSE06 made self-consistent with it.", "In our tests on 16 gaps under 4 eV, HSE06 with the coupling was 0.2 eV narrower than measured on average, and it can be 1 eV narrower in an ionic crystal."], "structure": {"cell": {"a": 6.723, "c": 6.286}, "sites": [["Li", "2c", "1/3", "2/3", 0], ["Te", "1a", 0, 0, 0], ["Br", "6k", 0.3336, 0, 0.2458]], "relaxed_in": "r²SCAN+rVV10", "starting_structure": "a calculated one, made by putting other elements into a structure from the Materials Project or the Crystallography Open Database and relaxing it with the learned potential PET-OMat"}, "values": {"band_gap_eV": 2.89, "gap_type": "direct", "valence_top_at": "A", "conduction_bottom_at": "A", "least_direct_gap_eV": 2.89, "band_gap_with_spin_orbit_eV": 2.51, "least_direct_gap_with_spin_orbit_eV": 2.51}, "ground_state": {"method": "r²SCAN+rVV10", "program": "dft", "energy_above_hull_meV_per_atom": 0, "band_gap_eV": 2.48, "band_gap_with_spin_orbit_eV": 2.12, "magnetic_order": "none"}, "run_times": {"this_property": ["HSE06 single point (9 atoms, 4×4×4 k-mesh): 7 s on 16 vCPUs (AMD EPYC).", "HSE06 single point with band energies (9 atoms, 3×3×3 k-mesh, bands at 1 k-point): 7 s on 16 vCPUs (AMD EPYC).", "HSE06+SOC single point with band energies (9 atoms, 3×3×3 k-mesh, bands at 1 k-point): 42 s on 16 vCPUs (Intel Xeon).", "Together these used 15 vCPU-minutes."]}}